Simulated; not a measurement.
{"formula": "Cu3NbTe2S2", "space_group": "Cmm2", "property": "effective masses", "method": {"name": "r²SCAN without spin–orbit coupling or phonons, as the bare bands' conductivity masses, averaged over each edge's carriers at 300 K", "program": "The DFT code and BoltzTraP2 26.3.1", "known_error": "In our tests against HSE06 with spin–orbit coupling, r²SCAN's mean masses were 8% off for the electrons of 12 semiconductors and 13% off for the holes of nine, which were mostly too light."}, "notes": ["A carrier's mass is the harmonic mean over directions.", "The distance to the next band is the least at one k-point, among the states within 0.1 eV of the edge.", "Spin–orbit coupling on its heavy atoms can change the masses markedly.", "Coordinates of k are in the reciprocal axes of the conventional cell.", "The remaining notes are on the crystal's structure and ground state.", "r²SCAN puts Cu's and Ag's filled d levels too high, so such a compound's gap is typically 0.6 to 1.1 eV too narrow, and can close."], "values": {"electron_mass_mₑ": 1.1, "electron_masses_by_direction_mₑ": {"along a": 0.65, "along b": 1.4, "along c": 1.8}, "electron_density_of_states_mass_mₑ": 1.3, "effective_density_of_conduction_states_at_300_K_per_cm3": 3.6e+19, "conduction_bottom_at": "zone-boundary point k = (0, 0, 0.5)", "distance_to_the_next_conduction_band_eV": 0.4, "hole_mass_mₑ": 0.57, "hole_masses_by_direction_mₑ": {"along a": 0.38, "along c": 0.71, "along b": 0.79}, "hole_density_of_states_mass_mₑ": 0.6, "effective_density_of_valence_states_at_300_K_per_cm3": 1.2e+19, "valence_top_at": "zone-boundary point k = (0, 1, 0.5)", "distance_to_the_next_valence_band_eV": 0.0}, "structure": {"cell": {"a": 7.96, "b": 8.292, "c": 5.693}, "sites": [["Cu", "2a", 0, 0, 0], ["Cu", "4c", 0.25, 0.25, 0.467], ["Nb", "2a", 0, 0, 0.4872], ["Te", "4d", 0.2726, 0, 0.7507], ["S", "4e", 0, 0.2266, 0.2506]], "relaxed_in": "r²SCAN", "starting_structure": "a calculated one, made by putting other elements into a structure from the Materials Project or the Crystallography Open Database and relaxing it with the learned potential PET-OMat"}, "ground_state": {"method": "r²SCAN", "program": "dft", "energy_above_hull_meV_per_atom": 15, "magnetic_order": "none"}, "run_times": {"this_property": ["r²SCAN single point with band energies, 2 runs (8 atoms, 48 k-points): 22 s (bands at 84 k-points) and 30 s (bands at 58 k-points) on 4 vCPUs (AMD EPYC).", "r²SCAN single point with band energies, 4 runs (8 atoms, 48 k-points): from 12 s to 16 s (both of those: bands at 320 k-points) on 16 vCPUs (AMD EPYC), summing to 57 s.", "BoltzTraP2, band interpolation and Boltzmann transport (8 atoms, 5 bands, 642 irreducible k-points): 18 s on 4 vCPUs (Intel Xeon).", "Together these used 20 vCPU-minutes."]}}